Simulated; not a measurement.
{"material": "amorphous SiO₂/largely crystalline HfO₂ with an oxide layer of 75% U and 25% Al", "family": "dipole layers between amorphous silica and largely crystalline hafnia", "design": {"dopant": "U", "codopant": "Al", "share": 25}, "added_cations_1e14_per_cm2": {"Al": 1.81, "U": 5.44}, "method": "Learned potentials made this structure. NEP89 quenched the two films, and PET-MAD relaxed them, and then, with every mass set to 25 u, melted the middle of the stack at 5000 K, held it at 3200 K for 4.5 ps, cooled it to 1400 K in 9 ps and then to 100 K, and relaxed it. r²SCAN at 500 eV (PAW, Γ point, dipole correction) then relaxed it for up to 12 steps, towards 0.12 eV/Å. Atoms tagged 0 stayed where the potentials put them, and those tagged 2 moved as one body. The undoped stacks' and crystalline oxides' values were calculated beforehand in the DFT code, with the same PAW files. A threshold shift is the vacuum step of a blank, which is the same stack with a layer of HfO₂, less this stack's.", "check_against_measurements": "This method missed its check: for six elements, differences between mean shifts were 0.32 V off, where 0.25 was allowed and predicting no change gives 0.44. That supports a large change's direction, and not its size. The other quantities are unchecked. Measured with Al alone, in other stacks: +40 mV for each 10¹⁴/cm² (Suarez-Segovia et al., IEEE Electron Device Letters), and +0.12 V for 0.56 nm of its oxide (Zheng et al., IEEE Transactions on Electron Devices, 2022). No measured shift was compared for U.", "limits": "There is no silicon channel, gate metal or fixed charge, and the layer was put at the interface by hand. The potentials have no explicit long-range electrostatics. PET-MAD's energies favour large dipoles more than r²SCAN's do, so it probably exaggerates differences between layers. The slab's free faces can set its gap. The melt's height is fixed by an assumed volume for each oxide, which the added thickness mostly repeats.", "note": "This is one small glass. Its step scatters from glass to glass by 0.6 to 1.2 V, depending on the layer, so only the mean of many is a prediction. A state's shares are as the DFT code divides it among the atoms, and another division would give other shares.", "zero_of_the_shifts": "The blank only adds HfO₂ to HfO₂, which should shift nothing, yet its vacuum step lies 0.26 ± 0.05 V from that of the stack with no layer, for an unknown cause. So the zero of these shifts is unsure by about that much, and those from the blank were mostly more negative than the measured ones. This layer's mean shift is negative from the blank and positive from the stack with no layer, so the calculation doesn't show which way it moves a threshold.", "threshold_shift_of_all_cells_V": {"mean": -0.113, "standard_error": 0.063, "cells": 118, "mean_from_the_stack_with_no_layer": 0.161}, "r2SCAN": {"vacuum_step_hafnia_less_silica_eV": -1.633, "slab_gap_eV": 0.857, "highest_filled_state_shares": {"Si": 0.03, "O": 0.95, "Hf": 0.0, "U": 0.01, "Al": 0.01}, "lowest_empty_state_shares": {"Si": 0.0, "O": 0.12, "Hf": 0.0, "U": 0.88, "Al": 0.0}, "threshold_shift_V": 1.012, "largest_force_left_eV_per_angstrom": 0.115, "dopants": {"Al": {"effective_coordination_number": 3.84, "oxygen_bond_angstrom": 1.747, "share_of_its_oxygens_on_Si": 0.88, "share_of_its_oxygens_on_Hf": 0.0}, "U": {"effective_coordination_number": 4.67, "oxygen_bond_angstrom": 2.031, "share_of_its_oxygens_on_Si": 0.35, "share_of_its_oxygens_on_Hf": 0.35}}, "Si_O_Si_bridges": 39, "oxygens_on_one_Si": 18, "O_O_bonds": 0}, "structure_from_the_learned_potentials": {"cell_angstrom": [10.5, 10.5, 30.0], "elements": "Si O O Si Si O O O O Si O O O Si O Si O Si O O O O Si O Si Si Si Si O O Si O O O Si Si Si Si O O O O Si O O O Si O O O O O O O O Si O O O O O O O O O Si O Si O Si O Si O O O Hf O O Hf O Hf Hf Hf O O Hf Hf O Hf O O O Hf O Hf O O O O O Hf Hf O O Hf O Hf O O O O O O Hf Hf O O Hf O O O O O Hf O Hf O O O Hf O Hf O O O Hf Hf O O Hf O O O O O O O O O U U O O O U Al U U O O O O U O O O O O O O Al O O", "tags": "01111010111010101101110001110011001101001000010100111111110111100010000121221121212121122221121111212221221111211112212212112222221221121211212111111111111111111111111111111", "positions_angstrom": [[6.169, 8.598, 8.462], [6.193, 8.051, 12.361], [9.75, 3.142, 9.829], [9.352, 10.48, 11.368], [7.582, 1.105, 13.518], [3.147, 6.063, 6.702], [0.363, 3.655, 19.321], [7.966, 6.501, 5.959], [5.433, 8.234, 9.807], [7.714, 7.757, 11.96], [9.496, 3.217, 14.468], [3.481, 0.656, 8.122], [8.412, 9.187, 11.591], [1.668, 5.991, 7.393], [0.11, 0.51, 15.355], [1.436, 3.488, 6.093], [9.041, 9.949, 17.315], [9.186, 0.55, 16.2], [7.749, 8.847, 8.653], [0.411, 4.557, 16.798], [5.093, 1.311, 10.116], [1.656, 7.736, 11.363], [9.06, 3.06, 6.439], [9.16, 4.525, 7.083], [2.323, 1.757, 8.31], [9.969, 4.147, 11.114], [8.204, 3.844, 13.656], [0.864, 6.967, 10.151], [2.502, 4.258, 5.08], [5.231, 5.897, 5.302], [8.735, 7.781, 9.387], [8.661, 4.301, 12.133], [0.892, 1.212, 8.831], [1.892, 6.64, 8.872], [4.904, 8.042, 11.322], [1.301, 4.512, 13.232], [6.396, 6.218, 6.446], [1.097, 8.906, 12.333], [6.425, 4.864, 7.384], [9.197, 1.808, 7.472], [7.402, 4.802, 14.717], [5.918, 7.503, 7.302], [6.14, 3.351, 6.806], [2.119, 2.193, 6.757], [5.834, 2.175, 7.876], [2.904, 2.672, 9.546], [3.899, 4.96, 5.73], [2.078, 9.496, 13.499], [10.445, 3.09, 5.499], [4.702, 3.563, 6.057], [9.055, 6.503, 16.301], [0.507, 0.772, 19.196], [0.066, 5.602, 10.59], [0.598, 3.555, 12.111], [4.29, 6.61, 11.364], [4.028, 2.431, 10.767], [2.565, 5.17, 12.636], [9.109, 0.624, 9.902], [7.493, 2.953, 5.924], [7.127, 2.631, 13.476], [4.654, 3.835, 11.141], [10.247, 8.162, 9.871], [3.61, 1.642, 12.128], [9.209, 6.753, 8.29], [0.376, 6.528, 6.472], [5.028, 0.92, 8.541], [7.922, 6.977, 10.549], [9.854, 1.72, 8.955], [5.696, 10.062, 8.041], [9.309, 6.097, 6.842], [1.32, 4.409, 7.453], [5.781, 4.927, 15.138], [7.426, 10.047, 23.102], [2.237, 0.846, 21.033], [2.172, 2.311, 24.868], [5.677, 3.683, 23.392], [9.192, 0.944, 20.92], [3.825, 0.742, 18.988], [3.928, 6.266, 24.495], [2.189, 8.615, 21.247], [2.176, 3.681, 23.395], [7.428, 7.34, 20.824], [9.176, 8.933, 23.395], [5.628, 8.682, 21.167], [5.679, 5.121, 24.918], [7.408, 1.958, 20.759], [0.368, 7.366, 20.773], [7.425, 7.521, 22.911], [0.428, 6.268, 24.495], [0.423, 7.52, 22.91], [9.176, 7.562, 24.868], [7.418, 5.932, 19.297], [2.106, 9.954, 19.543], [5.678, 10.371, 24.918], [4.415, 7.293, 17.36], [10.394, 8.265, 13.267], [7.466, 3.438, 19.365], [9.203, 3.43, 21.287], [2.173, 7.561, 24.87], [4.395, 6.0, 19.006], [2.175, 8.932, 23.396], [7.428, 6.268, 24.494], [3.921, 7.52, 22.912], [7.953, 0.611, 15.081], [0.426, 1.018, 24.493], [0.426, 10.046, 23.104], [0.526, 2.1, 20.765], [5.036, 5.137, 13.769], [7.3, 8.5, 15.246], [9.165, 6.146, 21.17], [0.422, 2.27, 22.908], [4.552, 3.198, 19.035], [8.284, 6.908, 13.192], [9.055, 4.738, 19.738], [5.814, 4.713, 19.722], [9.176, 10.371, 24.918], [3.92, 2.27, 22.909], [5.76, 9.884, 19.426], [0.428, 4.797, 23.105], [2.177, 10.37, 24.919], [2.253, 3.345, 21.205], [5.674, 2.313, 24.864], [2.112, 6.188, 20.399], [3.916, 7.238, 20.76], [2.179, 5.12, 24.92], [3.927, 1.019, 24.493], [9.173, 2.313, 24.864], [3.926, 4.796, 23.105], [5.674, 7.562, 24.866], [9.176, 3.684, 23.392], [4.096, 9.344, 11.789], [7.427, 1.019, 24.491], [3.926, 10.046, 23.105], [0.402, 8.759, 19.357], [2.156, 9.729, 17.43], [5.676, 8.934, 23.394], [3.911, 2.075, 20.748], [7.422, 2.272, 22.908], [10.44, 6.164, 19.011], [9.175, 10.014, 19.405], [9.177, 5.121, 24.918], [9.178, 8.693, 21.244], [7.427, 4.798, 23.102], [2.6, 1.294, 15.876], [2.458, 6.462, 17.376], [9.467, 2.045, 16.908], [5.491, 0.949, 16.724], [7.469, 8.7, 19.375], [8.861, 0.974, 12.553], [4.118, 2.187, 17.131], [2.06, 9.701, 15.533], [5.65, 3.42, 21.304], [4.312, 10.478, 14.511], [6.291, 0.202, 13.162], [9.642, 7.181, 14.756], [4.236, 5.133, 12.228], [1.626, 5.113, 18.472], [5.787, 9.496, 15.289], [5.152, 3.612, 15.98], [5.66, 6.143, 21.178], [5.661, 8.948, 17.406], [3.858, 8.35, 15.69], [0.53, 2.781, 15.844], [1.756, 3.464, 14.474], [0.881, 8.108, 15.674], [5.556, 6.136, 16.241], [0.29, 5.571, 13.944], [2.469, 3.299, 17.452], [0.425, 10.172, 11.59], [5.6, 0.873, 20.925], [4.506, 0.274, 12.646], [7.362, 0.657, 19.174], [3.877, 8.563, 19.222]]}, "structure_after_r2SCAN": {"cell_angstrom": [10.5, 10.5, 30.0], "elements": "Si O O Si Si O O O O Si O O O Si O Si O Si O O O O Si O Si Si Si Si O O Si O O O Si Si Si Si O O O O Si O O O Si O O O O O O O O Si O O O O O O O O O Si O Si O Si O Si O O O Hf O O Hf O Hf Hf Hf O O Hf Hf O Hf O O O Hf O Hf O O O O O Hf Hf O O Hf O Hf O O O O O O Hf Hf O O Hf O O O O O Hf O Hf O O O Hf O Hf O O O Hf Hf O O Hf O O O O O O O O O U U O O O U Al U U O O O O U O O O O O O O Al O O", "tags": "01111010111010101101110001110011001101001000010100111111110111100010000121221121212121122221121111212221221111211112212212112222221221121211212111111111111111111111111111111", "positions_angstrom": [[6.169, 8.598, 8.462], [6.264, 8.074, 12.448], [9.785, 3.128, 9.816], [9.387, 10.469, 11.297], [7.691, 1.099, 13.412], [3.147, 6.063, 6.702], [0.755, 3.312, 18.981], [7.966, 6.501, 5.959], [5.5, 8.185, 9.83], [7.778, 7.746, 11.953], [9.732, 3.038, 14.387], [3.481, 0.656, 8.122], [8.445, 9.198, 11.629], [1.668, 5.991, 7.393], [0.31, 0.337, 15.076], [1.436, 3.488, 6.093], [9.384, 9.568, 16.937], [9.392, 0.287, 15.934], [7.749, 8.847, 8.653], [0.643, 4.258, 16.607], [5.086, 1.319, 10.122], [1.654, 7.681, 11.334], [9.06, 3.06, 6.439], [9.16, 4.525, 7.083], [2.323, 1.757, 8.31], [10.09, 4.134, 11.062], [8.457, 3.764, 13.643], [0.85, 6.968, 10.107], [2.502, 4.258, 5.08], [5.231, 5.897, 5.302], [8.728, 7.781, 9.367], [8.831, 4.218, 12.124], [0.892, 1.212, 8.831], [1.892, 6.64, 8.872], [4.975, 8.057, 11.344], [1.452, 4.438, 13.22], [6.396, 6.218, 6.446], [1.08, 8.865, 12.262], [6.425, 4.864, 7.384], [9.197, 1.808, 7.472], [7.771, 4.789, 14.724], [5.918, 7.503, 7.302], [6.14, 3.351, 6.806], [2.119, 2.193, 6.757], [5.834, 2.175, 7.876], [2.91, 2.693, 9.529], [3.899, 4.96, 5.73], [2.196, 9.43, 13.31], [10.445, 3.09, 5.499], [4.702, 3.563, 6.057], [9.371, 6.408, 16.333], [0.929, 0.458, 18.796], [0.059, 5.612, 10.537], [0.822, 3.604, 11.973], [4.338, 6.648, 11.476], [4.033, 2.474, 10.738], [2.774, 5.174, 12.899], [9.104, 0.581, 9.837], [7.493, 2.953, 5.924], [7.286, 2.63, 13.562], [4.675, 3.874, 11.094], [10.233, 8.171, 9.867], [3.628, 1.708, 12.123], [9.209, 6.753, 8.29], [0.376, 6.528, 6.472], [5.028, 0.92, 8.541], [7.908, 6.991, 10.533], [9.854, 1.72, 8.955], [5.696, 10.062, 8.041], [9.309, 6.097, 6.842], [1.32, 4.409, 7.453], [6.118, 4.834, 15.044], [7.823, 9.72, 22.742], [2.631, 0.531, 20.686], [2.569, 1.985, 24.508], [6.073, 3.356, 23.033], [9.599, 0.621, 20.535], [4.168, 0.507, 18.586], [4.325, 5.94, 24.136], [2.57, 8.307, 20.888], [2.572, 3.355, 23.035], [7.812, 7.027, 20.467], [9.572, 8.606, 23.035], [6.048, 8.361, 20.83], [6.075, 4.794, 24.559], [7.801, 1.665, 20.394], [0.741, 7.07, 20.441], [7.821, 7.194, 22.551], [0.825, 5.941, 24.136], [0.82, 7.193, 22.551], [9.572, 7.236, 24.509], [7.805, 5.625, 18.951], [2.494, 9.64, 19.207], [6.074, 10.045, 24.558], [4.552, 7.166, 17.089], [10.419, 8.297, 13.265], [7.834, 3.137, 19.0], [9.578, 3.099, 20.91], [2.57, 7.235, 24.511], [4.684, 5.728, 18.674], [2.572, 8.605, 23.037], [7.824, 5.941, 24.135], [4.317, 7.193, 22.552], [8.129, 0.387, 14.86], [0.823, 0.692, 24.133], [0.822, 9.719, 22.745], [0.914, 1.759, 20.409], [5.417, 5.037, 13.652], [7.543, 8.334, 15.009], [9.553, 5.824, 20.812], [0.819, 1.943, 22.549], [4.864, 2.942, 18.698], [8.428, 6.823, 13.088], [9.43, 4.421, 19.383], [6.178, 4.437, 19.34], [9.572, 10.044, 24.559], [4.316, 1.943, 22.55], [6.165, 9.587, 19.095], [0.824, 4.47, 22.746], [2.573, 10.044, 24.559], [2.648, 3.047, 20.815], [6.07, 1.986, 24.504], [2.487, 5.877, 20.123], [4.315, 6.922, 20.455], [2.575, 4.793, 24.56], [4.323, 0.692, 24.134], [9.57, 1.986, 24.505], [4.323, 4.47, 22.745], [6.07, 7.236, 24.507], [9.573, 3.357, 23.033], [4.204, 9.398, 11.712], [7.823, 0.693, 24.132], [4.322, 9.719, 22.745], [0.797, 8.454, 18.999], [2.79, 9.139, 17.153], [6.072, 8.607, 23.034], [4.294, 1.784, 20.404], [7.818, 1.945, 22.548], [10.866, 5.853, 18.697], [9.554, 9.686, 19.049], [9.574, 4.795, 24.559], [9.553, 8.379, 20.86], [7.824, 4.472, 22.743], [2.668, 1.01, 15.938], [2.696, 6.2, 17.079], [9.619, 1.721, 16.741], [5.878, 0.776, 16.412], [7.832, 8.383, 18.992], [8.934, 1.054, 12.408], [4.476, 1.956, 16.821], [2.323, 9.459, 15.31], [6.042, 3.117, 20.92], [4.401, 10.402, 14.386], [6.361, 0.283, 13.005], [9.717, 7.051, 14.714], [4.376, 5.127, 12.259], [2.049, 4.802, 18.246], [5.976, 9.282, 14.963], [5.56, 3.464, 15.842], [6.049, 5.82, 20.816], [5.866, 8.797, 17.04], [4.235, 8.066, 15.208], [0.746, 2.496, 15.73], [1.888, 3.227, 14.315], [1.158, 7.918, 15.475], [5.835, 6.003, 16.146], [0.36, 5.452, 13.901], [2.903, 3.222, 17.045], [0.455, 10.155, 11.53], [5.98, 0.566, 20.543], [4.584, 0.345, 12.53], [7.764, 0.352, 18.818], [4.307, 8.287, 18.961]]}, "run_times": ["melt and quench of 2 cells with the learned potential PET-MAD, 64 runs (173 atoms): 2,999 to 6,741 s each on 4 vCPUs (AMD EPYC, Intel Xeon).", "r²SCAN relaxation, 126 runs (173 atoms): 633 to 6,068 s each on 16 vCPUs (AMD EPYC, Intel Xeon).", "HSE06 single point, 4 runs (173 atoms): 687 to 966 s each on 16 vCPUs (AMD EPYC, Intel Xeon)."]}